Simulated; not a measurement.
{"formula": "Cu3Al", "space_group": "I4/mmm", "property": "electric field gradients and quadrupole couplings", "method": {"name": "r²SCAN", "program": "dft", "known_error": "In our tests on 74 crystals, 83 quadrupole couplings of various elements lay typically 10% from the measured ones, and within 25% four times in five, though small ones can be far off."}, "notes": ["The gradients are for atoms at rest. Vzz is the tensor's principal value of largest size. A coupling is the size of eQVzz/h, for the isotope's tabulated quadrupole moment Q (Stone, IAEA, INDC(NDS)-0833, 2021). A site's number counts its element's sites in the structure's order."], "caution": "Some of these results are doubtful; see the notes after them.", "structure": {"cell": {"a": 3.622, "c": 7.348}, "sites": [["Cu", "2a", 0, 0, 0], ["Cu", "4d", 0, 0.5, 0.25], ["Al", "2b", 0, 0, 0.5]], "relaxed_in": "r²SCAN", "starting_structure": "a calculated one from the Alexandria database"}, "values": {"sites": {"Cu1": {"Vzz_1e21_V_per_m2": -2.97, "asymmetry": 0.0, "Vzz_axis": "along c", "isotope": "63Cu", "quadrupole_coupling_size_MHz": 15.8, "highest_NQR_line_MHz": 7.91}, "Cu2": {"Vzz_1e21_V_per_m2": 0.74, "asymmetry": 0.0, "Vzz_axis": "along c", "isotope": "63Cu", "quadrupole_coupling_size_MHz": 3.93, "highest_NQR_line_MHz": 1.96}, "Al": {"Vzz_1e21_V_per_m2": 0.04, "asymmetry": 0.0, "isotope": "27Al", "quadrupole_coupling_size_MHz": 0.155, "highest_NQR_line_MHz": 0.047}}}, "ground_state": {"method": "r²SCAN", "program": "dft", "energy_above_hull_meV_per_atom": 2, "magnetic_order": "none"}, "notes_on_the_results": {"notes": ["At Cu2, a coarser mesh of k-points changes the gradient by 15%.", "By Löwdin's projections, Cu1's d orbitals hold 9.75 electrons, and dxy + dx²−y² − (dxz + dyz)/2 − dz² is −0.04, with z along the axis of Vzz; Cu2's d orbitals hold 9.75 electrons, and dxy + dx²−y² − (dxz + dyz)/2 − dz² is +0.02, with z along the axis of Vzz. These counts move charge from anions to cations, so they compare only between sites with like neighbours, and to about 0.03 electron. A positive imbalance makes Vzz more positive, but uneven p orbitals, which aren't counted, often outweigh it.", "At Al, a coarser mesh of k-points may change the gradient by up to a quarter, or by 0.04 × 10²¹ V/m² where it is small."]}, "run_times": {"this_property": ["r²SCAN single point with electric field gradients (4 atoms, 21,296 k-points): 13 s on 16 vCPUs (AMD EPYC).", "r²SCAN single point with electric field gradients (4 atoms, 8,192 k-points): 23 s on 4 vCPUs (AMD EPYC).", "r²SCAN single point (4 atoms, 4,500 k-points): 22 s on 4 vCPUs (AMD EPYC).", "Together these used 6.5 vCPU-minutes."]}}